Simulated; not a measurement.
{"formula": "ZnMn2GeO6", "space_group": "R3", "property": "surface energy and band edges", "of": {"face": "(1 0 -1 7)", "terminations": ["O, with ZnO at 0.49 Å and Ge at 1.06 Å beneath it as cut", "O, with Mn at 0.33 Å, O at 0.46 Å and Mn at 0.99 Å beneath it as cut"]}, "method": {"name": "r²SCAN+U (U = 1.7 eV on Mn) on a slab", "program": "dft"}, "notes": ["The cut isn't flat, but goes round some atoms.", "The cut breaks 12.5 Mn–O (1.92 to 2.24 Å), 10.8 Zn–O (1.98 to 2.37 Å) and 1.8 Ge–O (1.95 Å) bonds per nm², for the two new faces together.", "The slab's two sides differ, so its energy and stress are their means, and any pair of numbers is in the order of the terminations.", "With a U, the d or f electrons at a face may have several states, and no other was sought.", "The slab is bare and stoichiometric. A learned potential (PET-OMat) chose its cut.", "The remaining notes are on the crystal's structure and ground state.", "In our tests on oxides, the gap in r²SCAN with a U missed measured ones by 0.5 eV on average, and was about as often too wide as too narrow.", "r²SCAN+U can choose the wrong magnetic order, or give one to a crystal that really has none."], "caution": "Some of these results are doubtful; see the notes after them.", "structure": {"cell": {"a": 5.006, "c": 14.034}, "sites": [["Zn", "3a", 0, 0, 0], ["Mn", "3a", 0, 0, 0.2114], ["Mn", "3a", 0, 0, 0.7312], ["Ge", "3a", 0, 0, 0.5273], ["O", "9b", 0.0116, 0.3789, 0.7954], ["O", "9b", 0.043, 0.6917, 0.2806]], "relaxed_in": "r²SCAN+U (U = 1.7 eV on Mn)", "starting_structure": "a calculated one from the Alexandria database", "slab": {"atoms": 90, "thickness_A": 16.4, "surface_cell": {"a": 5.01, "b": 11.42, "gamma": 102.7}}}, "values": {"mean_surface_energy_J_per_m2": null, "ionisation_energy_eV": null, "electron_affinity_eV": null}, "ground_state": {"method": "r²SCAN+U", "program": "dft", "energy_above_hull_meV_per_atom": 43, "magnetic_order": "ferromagnetic"}, "notes_on_the_results": {"notes": ["As cut, the slab has an electric field inside, from a polar cut or from charge that passes between its sides, and it wasn't relaxed. Another termination of this face needn't have one. Such a field tilts a slab's levels, and makes its energy depend on its thickness. So its figures are unreliable, and none is given as a value.", "The remaining notes are on the crystal's structure and ground state.", "The gap depends on the magnetic order: on the k-points of the final runs in r²SCAN+U, an order with opposed spins at +0.6 meV per Mn has a gap about 0.4 eV wider than the given order's."], "on_the_method": {"known_error": "None applies, since it gives no value."}}, "run_times": {"this_property": ["The learned potential PET-OMat, first guess at the structure, which DFT may not use (10 atoms): 8 s on 4 vCPUs (Intel Xeon).", "The learned potential PET-OMat, screening and relaxations of candidate slabs, 3 runs (at most 96 atoms): from 73 s (1 face) to 6.8 min (14 faces) on 16 vCPUs (AMD EPYC), summing to 11 min.", "r²SCAN+U single point, 14 runs (spin-polarised): from 11 s (20 atoms, 54 k-points) to 11 min (90 atoms, 55 k-points, cell with vacuum) on 16 vCPUs, summing to 39 min.", "r²SCAN+U single point, 3 runs (10 atoms, spin-polarised): from 36 s (96 k-points) to 45 s (108 k-points) on 4 vCPUs (Intel Xeon), summing to 2.0 min.", "r²SCAN+U single point, 2 runs (120 atoms, 48 k-points, spin-polarised, cell with vacuum): 16 to 22 min each on 32 vCPUs (Intel Xeon).", "r²SCAN+U relaxation in a fixed cell, 3 runs (spin-polarised, cell with vacuum): from 2.1 min (80 atoms, 6 k-points, 8 steps) to 13 min (120 atoms, 20 k-points, 8 steps) on 16 vCPUs (AMD EPYC), summing to 18 min.", "r²SCAN+U single point with band energies (120 atoms, 48 k-points, bands at 17 k-points, spin-polarised, cell with vacuum): 7.6 min on 32 vCPUs (AMD EPYC).", "r²SCAN+U single point with band energies (10 atoms, 4×4×4 k-mesh, bands at 1 k-point, spin-polarised): 13 s on 4 vCPUs (Intel Xeon).", "HSE06 single point with band energies (10 atoms, 4×4×4 k-mesh, bands at 2 k-points, spin-polarised): 30 s on 16 vCPUs (AMD EPYC).", "HSE06 single point (80 atoms, 6 k-points, spin-polarised, cell with vacuum): 11 min on 16 vCPUs (AMD EPYC).", "Together these used 45 vCPU-hours.", "These runs were for 4 cuts of its faces together."]}}